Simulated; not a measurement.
{"formula": "BaMoO3(SeO3)", "space_group": "P2_1/c", "property": "infrared spectrum", "method": {"name": "r²SCAN, from the harmonic vibrations at Γ and the Born charges", "program": "dft", "known_error": "In our tests of r²SCAN on 200 measured infrared and Raman lines of 41 crystals, half of the frequencies were within 1.6% and nine in ten within 7%, soft ones worst, but no intensity was compared with a measurement."}, "notes": ["By symmetry, the optical modes are 27Ag + 27Bg, seen in Raman spectra alone; and 26Au + 25Bu, seen in infrared spectra alone.", "Only a few kinds of bond are examined in naming a mode's motion, so it may also stretch others.", "The lines are at their harmonic, transverse frequencies. Stability away from Γ wasn't calculated. Intensities are areas, averaged over directions and for a mole of the formula as it's written. A relative one has the largest as 100, and is null where symmetry forbids the line. Brackets give the direction of the field that is absorbed. Only the main shares of the kinetic energy are given.", "The remaining notes are on the crystal's structure and ground state.", "In a wide-gap oxide of Ti, V, Nb, Ta, Mo or W, the gap in r²SCAN is typically 0 to 15% below the measured edge of absorption, by our tests."], "caution": "Some of these results are doubtful; see the notes after them.", "structure": {"cell": {"a": 6.274, "b": 10.217, "c": 8.399, "beta": 95.21}, "sites": [["Ba", "4e", 0.2335, 0.1906, 0.0124], ["Mo", "4e", 0.2731, 0.5793, 0.2319], ["Se", "4e", 0.2084, 0.6025, 0.8243], ["O", "4e", 0.0611, 0.0173, 0.2254], ["O", "4e", 0.0834, 0.7388, 0.7409], ["O", "4e", 0.1058, 0.6137, 0.0043], ["O", "4e", 0.3114, 0.088, 0.6982], ["O", "4e", 0.3163, 0.5894, 0.4414], ["O", "4e", 0.4927, 0.153, 0.3258]], "relaxed_in": "r²SCAN", "starting_structure": "a calculated one from the Materials Project"}, "values": {"infrared_active_lines": 51, "strongest_line_cm-1": 668, "its_intensity_km_per_mol": 1159, "total_intensity_km_per_mol": 6438, "highest_polar_longitudinal_frequency_cm-1": 919, "lines": [{"frequency_cm-1": 57, "symmetry": "Ag", "relative_intensity": null, "raman_active": true, "kinetic_energy": "Ba 74%"}, {"frequency_cm-1": 58, "symmetry": "Ag", "relative_intensity": null, "raman_active": true, "kinetic_energy": "Ba 49%, O 21%, Mo 18%"}, {"frequency_cm-1": 59, "symmetry": "Bg", "relative_intensity": null, "raman_active": true, "kinetic_energy": "Ba 53%, O 19%, Mo 16%"}, {"frequency_cm-1": 60, "symmetry": "Au (∥ b)", "relative_intensity": 0, "raman_active": false, "kinetic_energy": "Ba 69%"}, {"frequency_cm-1": 70, "symmetry": "Bg", "relative_intensity": null, "raman_active": true, "kinetic_energy": "Ba 51%, O 23%, Mo 20%"}, {"frequency_cm-1": 72, "symmetry": "Ag", "relative_intensity": null, "raman_active": true, "kinetic_energy": "Ba 93%"}, {"frequency_cm-1": 74, "symmetry": "Au (∥ b)", "relative_intensity": 0, "raman_active": false, "kinetic_energy": "O 34%, Ba 28%, Mo 23%"}, {"frequency_cm-1": 81, "symmetry": "Bu (⊥ b)", "relative_intensity": 1, "raman_active": false, "kinetic_energy": "Ba 90%"}, {"frequency_cm-1": 81, "symmetry": "Ag", "relative_intensity": null, "raman_active": true, "kinetic_energy": "O 35%, Se 29%, Mo 25%"}, {"frequency_cm-1": 82, "symmetry": "Au (∥ b)", "relative_intensity": 2, "raman_active": false, "kinetic_energy": "O 45%, Se 24%, Ba 23%"}, {"frequency_cm-1": 83, "symmetry": "Bu (⊥ b)", "relative_intensity": 7, "raman_active": false, "kinetic_energy": "Ba 57%, O 20%"}, {"frequency_cm-1": 83, "symmetry": "Bg", "relative_intensity": null, "raman_active": true, "kinetic_energy": "Ba 71%, Mo 18%"}, {"frequency_cm-1": 87, "symmetry": "Bu (⊥ b)", "relative_intensity": 5, "raman_active": false, "kinetic_energy": "Ba 50%, Se 31%, O 18%"}, {"frequency_cm-1": 91, "symmetry": "Au (∥ b)", "relative_intensity": 0, "raman_active": false, "kinetic_energy": "O 59%, Mo 27%"}, {"frequency_cm-1": 92, "symmetry": "Ag", "relative_intensity": null, "raman_active": true, "kinetic_energy": "Ba 36%, O 28%, Se 19%"}, {"frequency_cm-1": 95, "symmetry": "Bg", "relative_intensity": null, "raman_active": true, "kinetic_energy": "Ba 87%"}, {"frequency_cm-1": 98, "symmetry": "Au (∥ b)", "relative_intensity": 5, "raman_active": false, "kinetic_energy": "O 39%, Ba 36%, Mo 21%"}, {"frequency_cm-1": 103, "symmetry": "Au (∥ b)", "relative_intensity": 2, "raman_active": false, "kinetic_energy": "Ba 54%, O 28%, Se 16%"}, {"frequency_cm-1": 103, "symmetry": "Bu (⊥ b)", "relative_intensity": 6, "raman_active": false, "kinetic_energy": "O 42%, Ba 29%, Mo 19%"}, {"frequency_cm-1": 106, "symmetry": "Ag", "relative_intensity": null, "raman_active": true, "kinetic_energy": "O 49%, Mo 31%, Se 17%"}, {"frequency_cm-1": 114, "symmetry": "Bg", "relative_intensity": null, "raman_active": true, "kinetic_energy": "O 55%, Mo 32%"}, {"frequency_cm-1": 117, "symmetry": "Ag", "relative_intensity": null, "raman_active": true, "kinetic_energy": "O 37%, Mo 30%, Ba 21%"}, {"frequency_cm-1": 124, "symmetry": "Ag", "relative_intensity": null, "raman_active": true, "kinetic_energy": "O 49%, Se 45%"}, {"frequency_cm-1": 125, "symmetry": "Bg", "relative_intensity": null, "raman_active": true, "kinetic_energy": "O 38%, Mo 32%, Se 26%"}, {"frequency_cm-1": 128, "symmetry": "Au (∥ b)", "relative_intensity": 1, "raman_active": false, "kinetic_energy": "Se 40%, O 31%, Ba 25%"}, {"frequency_cm-1": 131, "symmetry": "Au (∥ b)", "relative_intensity": 4, "raman_active": false, "kinetic_energy": "O 55%, Se 23%"}, {"frequency_cm-1": 133, "symmetry": "Bu (⊥ b)", "relative_intensity": 2, "raman_active": false, "kinetic_energy": "Mo 54%, O 41%"}, {"frequency_cm-1": 134, "symmetry": "Bg", "relative_intensity": null, "raman_active": true, "kinetic_energy": "O 74%"}, {"frequency_cm-1": 141, "symmetry": "Ag", "relative_intensity": null, "raman_active": true, "kinetic_energy": "O 69%, Mo 17%"}, {"frequency_cm-1": 145, "symmetry": "Bu (⊥ b)", "relative_intensity": 1, "raman_active": false, "kinetic_energy": "O 66%, Se 32%"}, {"frequency_cm-1": 147, "symmetry": "Bg", "relative_intensity": null, "raman_active": true, "kinetic_energy": "Se 43%, O 34%, Mo 15%"}, {"frequency_cm-1": 152, "symmetry": "Bg", "relative_intensity": null, "raman_active": true, "kinetic_energy": "O 51%, Se 43%"}, {"frequency_cm-1": 156, "symmetry": "Bu (⊥ b)", "relative_intensity": 3, "raman_active": false, "kinetic_energy": "O 65%, Se 25%"}, {"frequency_cm-1": 175, "symmetry": "Au (∥ b)", "relative_intensity": 1, "raman_active": false, "kinetic_energy": "O 73%, Mo 17%"}, {"frequency_cm-1": 175, "symmetry": "Bu (⊥ b)", "relative_intensity": 6, "raman_active": false, "kinetic_energy": "O 79%"}, {"frequency_cm-1": 177, "symmetry": "Bg", "relative_intensity": null, "raman_active": true, "kinetic_energy": "O 50%, Se 34%"}, {"frequency_cm-1": 180, "symmetry": "Ag", "relative_intensity": null, "raman_active": true, "kinetic_energy": "Se 47%, O 29%, Mo 21%"}, {"frequency_cm-1": 186, "symmetry": "Au (∥ b)", "relative_intensity": 7, "raman_active": false, "kinetic_energy": "O 46%, Se 36%, Mo 17%"}, {"frequency_cm-1": 197, "symmetry": "Bu (⊥ b)", "relative_intensity": 1, "raman_active": false, "kinetic_energy": "O 96%"}, {"frequency_cm-1": 198, "symmetry": "Ag", "relative_intensity": null, "raman_active": true, "kinetic_energy": "O 84%"}, {"frequency_cm-1": 201, "symmetry": "Bg", "relative_intensity": null, "raman_active": true, "kinetic_energy": "O 61%, Mo 21%, Se 18%"}, {"frequency_cm-1": 212, "symmetry": "Au (∥ b)", "relative_intensity": 0, "raman_active": false, "kinetic_energy": "O 79%, Mo 16%"}, {"frequency_cm-1": 226, "symmetry": "Bg", "relative_intensity": null, "raman_active": true, "kinetic_energy": "O 66%, Se 24%"}, {"frequency_cm-1": 231, "symmetry": "Bu (⊥ b)", "relative_intensity": 0, "raman_active": false, "kinetic_energy": "Se 44%, Mo 28%, O 28%"}, {"frequency_cm-1": 238, "symmetry": "Ag", "relative_intensity": null, "raman_active": true, "kinetic_energy": "O 83%"}, {"frequency_cm-1": 247, "symmetry": "Bu (⊥ b)", "relative_intensity": 0, "raman_active": false, "kinetic_energy": "O 80%"}, {"frequency_cm-1": 252, "symmetry": "Bg", "relative_intensity": null, "raman_active": true, "kinetic_energy": "O 94%"}, {"frequency_cm-1": 257, "symmetry": "Ag", "relative_intensity": null, "raman_active": true, "kinetic_energy": "O 88%"}, {"frequency_cm-1": 259, "symmetry": "Au (∥ b)", "relative_intensity": 5, "raman_active": false, "kinetic_energy": "O 80%"}, {"frequency_cm-1": 264, "symmetry": "Bg", "relative_intensity": null, "raman_active": true, "kinetic_energy": "O 87%"}, {"frequency_cm-1": 277, "symmetry": "Au (∥ b)", "relative_intensity": 5, "raman_active": false, "kinetic_energy": "O 70%, Mo 16%"}, {"frequency_cm-1": 278, "symmetry": "Ag", "relative_intensity": null, "raman_active": true, "kinetic_energy": "O 86%"}, {"frequency_cm-1": 285, "symmetry": "Bu (⊥ b)", "relative_intensity": 17, "raman_active": false, "kinetic_energy": "O 78%"}, {"frequency_cm-1": 304, "symmetry": "Bu (⊥ b)", "relative_intensity": 0, "raman_active": false, "kinetic_energy": "O 93%"}, {"frequency_cm-1": 326, "symmetry": "Au (∥ b)", "relative_intensity": 3, "raman_active": false, "kinetic_energy": "O 94%"}, {"frequency_cm-1": 331, "symmetry": "Ag", "relative_intensity": null, "raman_active": true, "kinetic_energy": "O 83%"}, {"frequency_cm-1": 334, "symmetry": "Bg", "relative_intensity": null, "raman_active": true, "kinetic_energy": "O 90%"}, {"frequency_cm-1": 344, "symmetry": "Au (∥ b)", "relative_intensity": 8, "raman_active": false, "kinetic_energy": "O 84%"}, {"frequency_cm-1": 348, "symmetry": "Bu (⊥ b)", "relative_intensity": 5, "raman_active": false, "kinetic_energy": "O 93%"}, {"frequency_cm-1": 353, "symmetry": "Ag", "relative_intensity": null, "raman_active": true, "kinetic_energy": "O 89%"}, {"frequency_cm-1": 359, "symmetry": "Bu (⊥ b)", "relative_intensity": 5, "raman_active": false, "kinetic_energy": "O 89%"}, {"frequency_cm-1": 360, "symmetry": "Bg", "relative_intensity": null, "raman_active": true, "kinetic_energy": "O 88%"}, {"frequency_cm-1": 362, "symmetry": "Ag", "relative_intensity": null, "raman_active": true, "kinetic_energy": "O 94%"}, {"frequency_cm-1": 363, "symmetry": "Au (∥ b)", "relative_intensity": 1, "raman_active": false, "kinetic_energy": "O 93%"}, {"frequency_cm-1": 379, "symmetry": "Au (∥ b)", "relative_intensity": 0, "raman_active": false, "kinetic_energy": "O 81%, Mo 18%"}, {"frequency_cm-1": 379, "symmetry": "Bg", "relative_intensity": null, "raman_active": true, "kinetic_energy": "O 96%"}, {"frequency_cm-1": 381, "symmetry": "Bu (⊥ b)", "relative_intensity": 6, "raman_active": false, "kinetic_energy": "O 82%, Mo 18%"}, {"frequency_cm-1": 388, "symmetry": "Ag", "relative_intensity": null, "raman_active": true, "kinetic_energy": "O 86%"}, {"frequency_cm-1": 391, "symmetry": "Bg", "relative_intensity": null, "raman_active": true, "kinetic_energy": "O 80%, Mo 20%"}, {"frequency_cm-1": 399, "symmetry": "Bu (⊥ b)", "relative_intensity": 13, "raman_active": false, "kinetic_energy": "O 86%"}, {"frequency_cm-1": 405, "symmetry": "Ag", "relative_intensity": null, "raman_active": true, "kinetic_energy": "O 86%"}, {"frequency_cm-1": 409, "symmetry": "Au (∥ b)", "relative_intensity": 1, "raman_active": false, "kinetic_energy": "O 85%"}, {"frequency_cm-1": 422, "symmetry": "Bg", "relative_intensity": null, "raman_active": true, "kinetic_energy": "O 94%"}, {"frequency_cm-1": 433, "symmetry": "Bu (⊥ b)", "relative_intensity": 0, "raman_active": false, "kinetic_energy": "O 94%"}, {"frequency_cm-1": 440, "symmetry": "Ag", "relative_intensity": null, "raman_active": true, "kinetic_energy": "O 94%"}, {"frequency_cm-1": 464, "symmetry": "Bg", "relative_intensity": null, "raman_active": true, "kinetic_energy": "O 84%"}, {"frequency_cm-1": 465, "symmetry": "Au (∥ b)", "relative_intensity": 7, "raman_active": false, "kinetic_energy": "O 85%"}, {"frequency_cm-1": 513, "symmetry": "Au (∥ b)", "relative_intensity": 0, "raman_active": false, "kinetic_energy": "O 85%"}, {"frequency_cm-1": 513, "symmetry": "Bg", "relative_intensity": null, "raman_active": true, "kinetic_energy": "O 85%"}, {"frequency_cm-1": 527, "symmetry": "Ag", "relative_intensity": null, "raman_active": true, "kinetic_energy": "O 81%"}, {"frequency_cm-1": 528, "symmetry": "Bu (⊥ b)", "relative_intensity": 26, "raman_active": false, "kinetic_energy": "O 83%"}, {"frequency_cm-1": 650, "symmetry": "Ag", "relative_intensity": null, "raman_active": true, "kinetic_energy": "O 80%, Se 20%", "motion": "stretches Se–O"}, {"frequency_cm-1": 650, "symmetry": "Bu (⊥ b)", "relative_intensity": 97, "raman_active": false, "kinetic_energy": "O 82%, Se 18%", "motion": "stretches Se–O"}, {"frequency_cm-1": 668, "symmetry": "Au (∥ b)", "relative_intensity": 100, "raman_active": false, "kinetic_energy": "O 81%, Se 19%", "motion": "stretches Se–O"}, {"frequency_cm-1": 697, "symmetry": "Bg", "relative_intensity": null, "raman_active": true, "kinetic_energy": "O 84%, Se 16%", "motion": "stretches Se–O"}, {"frequency_cm-1": 698, "symmetry": "Ag", "relative_intensity": null, "raman_active": true, "kinetic_energy": "O 83%, Se 17%", "motion": "stretches Se–O"}, {"frequency_cm-1": 739, "symmetry": "Au (∥ b)", "relative_intensity": 2, "raman_active": false, "kinetic_energy": "O 87%", "motion": "stretches Se–O"}, {"frequency_cm-1": 741, "symmetry": "Bu (⊥ b)", "relative_intensity": 27, "raman_active": false, "kinetic_energy": "O 84%", "motion": "stretches Se–O"}, {"frequency_cm-1": 743, "symmetry": "Bg", "relative_intensity": null, "raman_active": true, "kinetic_energy": "O 86%", "motion": "stretches Se–O"}, {"frequency_cm-1": 796, "symmetry": "Bu (⊥ b)", "relative_intensity": 77, "raman_active": false, "kinetic_energy": "O 84%", "motion": "stretches Mo–O"}, {"frequency_cm-1": 799, "symmetry": "Bg", "relative_intensity": null, "raman_active": true, "kinetic_energy": "O 91%", "motion": "stretches Se–O"}, {"frequency_cm-1": 800, "symmetry": "Au (∥ b)", "relative_intensity": 4, "raman_active": false, "kinetic_energy": "O 88%", "motion": "stretches Se–O"}, {"frequency_cm-1": 807, "symmetry": "Ag", "relative_intensity": null, "raman_active": true, "kinetic_energy": "O 81%, Mo 18%", "motion": "stretches Mo–O"}, {"frequency_cm-1": 818, "symmetry": "Au (∥ b)", "relative_intensity": 55, "raman_active": false, "kinetic_energy": "O 82%, Mo 18%", "motion": "stretches Mo–O"}, {"frequency_cm-1": 820, "symmetry": "Ag", "relative_intensity": null, "raman_active": true, "kinetic_energy": "O 91%", "motion": "stretches Se–O"}, {"frequency_cm-1": 828, "symmetry": "Bu (⊥ b)", "relative_intensity": 4, "raman_active": false, "kinetic_energy": "O 90%", "motion": "stretches Se–O"}, {"frequency_cm-1": 833, "symmetry": "Ag", "relative_intensity": null, "raman_active": true, "kinetic_energy": "O 82%, Mo 17%", "motion": "stretches Mo–O"}, {"frequency_cm-1": 836, "symmetry": "Au (∥ b)", "relative_intensity": 4, "raman_active": false, "kinetic_energy": "O 86%", "motion": "stretches Mo–O"}, {"frequency_cm-1": 837, "symmetry": "Bg", "relative_intensity": null, "raman_active": true, "kinetic_energy": "O 82%, Mo 18%", "motion": "stretches Mo–O"}, {"frequency_cm-1": 852, "symmetry": "Bg", "relative_intensity": null, "raman_active": true, "kinetic_energy": "O 81%, Mo 17%", "motion": "stretches Mo–O"}, {"frequency_cm-1": 880, "symmetry": "Bu (⊥ b)", "relative_intensity": 20, "raman_active": false, "kinetic_energy": "O 85%", "motion": "stretches Mo–O"}, {"frequency_cm-1": 910, "symmetry": "Bg", "relative_intensity": null, "raman_active": true, "kinetic_energy": "O 94%", "motion": "stretches Mo–O"}, {"frequency_cm-1": 910, "symmetry": "Ag", "relative_intensity": null, "raman_active": true, "kinetic_energy": "O 95%", "motion": "stretches Mo–O"}, {"frequency_cm-1": 910, "symmetry": "Au (∥ b)", "relative_intensity": 4, "raman_active": false, "kinetic_energy": "O 94%", "motion": "stretches Mo–O"}, {"frequency_cm-1": 914, "symmetry": "Bu (⊥ b)", "relative_intensity": 3, "raman_active": false, "kinetic_energy": "O 92%", "motion": "stretches Mo–O"}]}, "ground_state": {"method": "r²SCAN", "program": "dft", "energy_above_hull_meV_per_atom": 0, "magnetic_order": "none"}, "notes_on_the_results": {"notes": ["The second strongest line, at 650 cm⁻¹, is 97% as strong as the strongest, so a small error could make them change places.", "The Born charges, as means over directions and each element's atoms, are 2.97 for Ba, 5.08 for Mo, 2.94 for Se and −1.83 for O. A line's dipole needn't follow from the mean Born charges, since their principal values run from 3.88 to 5.78 for Mo, from 1.71 to 3.73 for Se and from −3.80 to −0.80 for O."]}, "run_times": {"this_property": ["r²SCAN DFPT Γ-point phonons, permittivity and Born charges with their ground state (36 atoms, 24 k-points, further k-points of its own for the field's response): 2.3 min on 16 vCPUs (AMD EPYC)."]}}